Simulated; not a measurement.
{"formula": "Mg8Ni2Pd", "space_group": "C2/m", "property": "optical response and colour of a metal", "method": {"name": "r²SCAN", "program": "dft", "known_error": "In our tests on 21 metals, its reflectance near 633 nm missed the measured one by 4 percentage points in the median, but by 19 to 28 in copper, TiN and AuAl₂, and in an earlier test by 38 in VN."}, "notes": ["The spectrum is that of independent particles, without local fields or spin–orbit coupling. The free electrons' damping isn't calculated, but taken as 0.1 eV. The transitions between bands are smeared by 0.1 eV, and their lifetimes, which would smooth peaks and dips, are left out.", "A reflectance is a flat surface's at normal incidence, and the colour is that of its mirror reflection in daylight. They and ε are means over polarisations. The film is free-standing and has that mean ε, and the sunlight is AM1.5G. The sphere is far smaller than the wavelength, and a value for a range is a mean over photon energy. The dip is the lowest clear local minimum from 390 to 750 nm, and its place is only rough.", "The lowest plasmon is taken as the first energy at which ε₁ rises through zero with an ε₂ under 2, or under 5 if that zero is sharp. The strongest peak of energy loss can lie far higher. Over 8 eV ε₁ often grazes zero, so the plasmon can be many eV wide, and another zero could have counted. Its energy hasn't been tested against measurement."], "values": {"unscreened_plasma_energy_of_free_electrons_eV": 5.39, "least_unscreened_plasma_energy_over_polarisations_eV": 4.95, "polarisation_of_plasmon_and_onset": "in the direction in which the crystal conducts best", "lowest_plasmon_eV": 12.32, "interband_onset_eV": null, "reflectance_percent": {"450 nm": 70, "550 nm": 68, "633 nm": 64, "650 nm": 63}, "permittivity_at_633_nm": {"ε1": -8.6, "ε2": 22}, "dip_in_reflectance": {"wavelength_nm": 700, "reflectance_percent": 61}, "interband_ε2": {"0.5 eV": 79, "0.75 eV": 40, "1 eV": 22, "1.25 eV": 20, "1.5 eV": 21, "2 eV": 21, "3 eV": 8.7, "5 eV": 3.1}, "plasmonic_quality_−ε1/ε2_at_633_nm": 0.39, "colour_CIELAB": {"L*": 85, "a*": -3, "b*": -2, "C*": 4}, "sunlight_absorbed_by_an_opaque_piece_percent": 29, "daylight_through_a_10_nm_film_percent": 19, "width_of_hyperbolic_range_eV": 0.0, "absorption_of_a_small_sphere_in_water_um2_per_um3": {"400 to 700 nm": 15, "700 to 1350 nm": 5.1}, "mean_interband_ε2_from_800_to_2500_nm": 31}, "structure": {"cell": {"a": 14.099, "b": 4.431, "c": 6.732, "beta": 113.94}, "sites": [["Mg", "4i", 0.1165, 0, 0.4536], ["Mg", "4i", 0.1759, 0, 0.9292], ["Mg", "4i", 0.3401, 0, 0.7737], ["Mg", "4i", 0.4612, 0, 0.2616], ["Ni", "4i", 0.2924, 0, 0.3472], ["Pd", "2a", 0, 0, 0]], "relaxed_in": "r²SCAN", "starting_structure": "a calculated one from the Alexandria database"}, "ground_state": {"method": "r²SCAN", "program": "dft", "energy_above_hull_meV_per_atom": 66, "magnetic_order": "none"}, "notes_on_the_results": {"notes": ["The free electrons' plasma energy is 5.39 eV (5.6 nearly perpendicular to the ab plane, 5.6 along b and 5.0 at 5° from a). The plasmon is given for light polarised in the direction in which the crystal conducts best. With the transitions between bands, the lowest plasmon lies at 12.32 eV, where that polarisation's ε₁ rises through zero and ε₂, with the free electrons' part, is 0.54.", "For light polarised in the direction in which the crystal conducts best, the ε₂ of the transitions between bands is already over 1 at 0.3 eV, the lowest energy that is looked at, so no onset is given. A clear window, in which it stays under 1 just above the plasmon, is looked for only where the plasmon lies under 5 eV.", "At 633 nm, depending on the polarisation, the reflectance runs from 61 to 67%, a contrast of 6 points.", "The absorption of a small sphere of it in water has no strong, clear peak between 0.5 and 5 eV, but rises to 171 μm² per μm³ by 5 eV. The sphere's plasmon needs ε₁ near −3.5 and a small ε₂."]}, "run_times": {"this_property": ["r²SCAN single point with independent-particle optics (11 atoms, 320 k-points, 80-point k-mesh for the optics, 142 bands, k·p interpolation between the k-points): 31 s on 16 vCPUs (AMD EPYC)."]}}